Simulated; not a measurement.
{"formula": "La3Rh8Bi", "space_group": "R3m", "property": "orbital make-up of the electronic states", "method": {"name": "r²SCAN, with Löwdin's projections of the states", "program": "our DFT code", "known_error": "In our tests on 61 crystals, our DFT code and VASP agreed within 0.05 eV on a centre and 1 point on a share nine times in ten, but another choice of orbitals often changes a share by 10 to 60% of itself, and typically moves a centre by 0.1 eV, or by 0.3 for an early metal's d and 0.7 for a metal's p."}, "notes": ["Our DFT code projects the states on free atoms' orbitals, made orthogonal by Löwdin's method, and our own script averages over energy, so counts and shares are approximate.", "A shell's centre is the mean energy of the middle 80% of its filled states, over all its element's atoms, and its marks are the means around their 10% and 90% points. Its count includes its share of the bonds, so a formally empty shell has one too.", "Energies are from the Fermi level, and states are counted down to −12 eV, or −17 for La 5d, Bi 6s and Bi 6p. A shell may have gaps between its marks, so its centre is a mean and needn't be a level. Weight in a distant band can pull a mark far out, and the centre too.", "Densities of states are of both spins, and are converged to about 5%, except beside narrow peaks and in dips. Those at the Fermi level are averaged over about 0.1 eV, so beside a steep edge they take in its tail.", "The rest of the states lies in shells that aren't named, such as most elements' outer s, or in no orbital, as between the atoms. Most metals' empty p shells aren't projected on, so their neighbours' counts and shares take in part of that weight.", "The d shell of La is wide enough to take in part of the neighbours' states, so its weight in the filled states and at the Fermi level can be too high.", "The f shell of La is empty in the free atom, so its count is mixed in from other states, and its weight in the filled states and at the Fermi level depends much on the projection.", "These states are calculated without spin–orbit coupling, which would split Bi 6p."], "structure": {"cell": {"a": 5.405, "c": 26.404}, "sites": [["La", "3a", 0, 0, 0], ["La", "3a", 0, 0, 0.1262], ["La", "3a", 0, 0, 0.5058], ["Rh", "3a", 0, 0, 0.3133], ["Rh", "3a", 0, 0, 0.8139], ["Rh", "9b", 0.1671, 0.8329, 0.3965], ["Rh", "9b", 0.167, 0.833, 0.8982], ["Bi", "3a", 0, 0, 0.6305]], "relaxed_in": "r²SCAN", "starting_structure": "a calculated one from the Alexandria database"}, "values": {"filled_shells": {"La 5d": {"electrons_per_atom": 2.2, "centre_eV": -2.61, "lower_mark_eV": -5.2, "upper_mark_eV": -0.8}, "La 4f": {"electrons_per_atom": 0.2, "centre_eV": -1.74, "lower_mark_eV": -3.8, "upper_mark_eV": -0.4}, "Rh 4d": {"electrons_per_atom": 8.3, "centre_eV": -2.27, "lower_mark_eV": -4.1, "upper_mark_eV": -0.6}, "Bi 6s": {"electrons_per_atom": 1.7, "centre_eV": -11.26, "lower_mark_eV": -12.0, "upper_mark_eV": -4.5}, "Bi 6p": {"electrons_per_atom": 2.9, "centre_eV": -4.05, "lower_mark_eV": -5.6, "upper_mark_eV": -1.4}}, "states_at_the_fermi_level_per_eV_per_atom": 0.55, "mean_states_per_eV_per_atom_in_ranges_from_the_fermi_level": {"−1.5 to 0 eV": 1.46, "−0.3 to 0 eV": 0.78, "0 to 0.3 eV": 0.56, "0 to 1.5 eV": 0.61}, "shares_at_the_fermi_level_percent": {"Rh 4d": 73, "La 5d": 10, "Bi 6p": 5, "La 4f": 3, "the rest": 10}, "states_at_the_fermi_level_per_eV_per_atom_of_its_element": {"La 5d": 0.23, "La 4f": 0.056, "Rh 4d": 0.6, "Bi 6s": 0.025, "Bi 6p": 0.3}}, "ground_state": {"method": "r²SCAN", "program": "our DFT code", "energy_above_hull_meV_per_atom": 51, "magnetic_order": "none"}, "notes_on_the_results": {"notes": ["Within 1.5 eV of the Fermi level the density of states, per eV and atom and averaged over about 0.1 eV, is highest (2.63) at −0.90 eV. It stays above half of that from −1.48 to −0.68 eV. Within 1.5 eV of the Fermi level it is lowest (0.46) at +0.75 eV."]}, "run_times": {"this_property": ["Our DFT code, r²SCAN single point with density of states (12 atoms, 8×8×8 k-mesh, 14×14×14 k-mesh for the density of states): 81 s on 16 vCPUs (AMD EPYC)."]}}